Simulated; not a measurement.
{"formula": "Li7B18Cl", "space_group": "Amm2", "property": "refractive index and optical absorption", "method": {"name": "r²SCAN by independent particles, moved to HSE06's gap, without excitons, local fields, phonons or spin–orbit coupling", "program": "dft", "known_error": "In our tests on 54 crystals with direct gaps over 1.2 eV, it missed the refractive index measured below the gap by 3% on average, while Abbe numbers were about a quarter too high, and absorption near the edge was often only half the measured."}, "notes": ["The onsets share the error of HSE06's gap. In our tests on 150 semiconductors to which it gave 1 to 4 eV, HSE06 missed the measured gap by 0.3 eV on average, and was up to about 1 eV too narrow in ionic ones.", "The remaining notes are on the crystal's structure and ground state.", "The gap in r²SCAN is typically 20 to 30% too narrow, by our tests."], "structure": {"cell": {"a": 4.165, "b": 8.235, "c": 14.318}, "sites": [["Li", "2a", 0, 0, 0], ["Li", "2a", 0, 0, 0.4084], ["Li", "2b", 0.5, 0, 0.6351], ["Li", "4d", 0, 0.2251, 0.815], ["Li", "4d", 0, 0.2335, 0.1239], ["B", "4c", 0.2037, 0, 0.2165], ["B", "4e", 0.5, 0.1035, 0.4899], ["B", "4e", 0.5, 0.1036, 0.9417], ["B", "4e", 0.5, 0.108, 0.1552], ["B", "4e", 0.5, 0.1076, 0.2782], ["B", "4e", 0.5, 0.2093, 0.3823], ["B", "4e", 0.5, 0.2126, 0.051], ["B", "8f", 0.2057, 0.25, 0.4662], ["Cl", "2a", 0, 0, 0.7096]], "relaxed_in": "r²SCAN", "starting_structure": "a guess, made by putting other elements into another crystal's structure, and relaxing or resizing it with learned potentials"}, "values": {"refractive_index_at_long_wavelengths": 2.53, "electronic_permittivity": 6.39, "refractive_index_at_589_nm": 2.69, "refractive_index_at_589_nm_by_polarisation": {"along a": 2.71, "along b": 2.68, "along c": 2.68}, "birefringence_at_long_wavelengths": 0.012, "birefringence_at_589_nm": 0.031, "abbe_number": null, "onset_of_direct_absorption_at_1_per_μm_eV": 2.82, "onset_above_band_gap_eV": 0.9, "onset_of_direct_absorption_at_10_per_μm_eV": 3.78, "direct_absorption_at_589_nm_per_μm": 0, "efficiency_of_an_ideal_solar_cell_0.5_μm_thick_by_direct_absorption_percent": 4.8}, "ground_state": {"method": "r²SCAN", "program": "dft", "energy_above_hull_meV_per_atom": 0, "magnetic_order": "none"}, "notes_on_the_results": {"notes": ["Every transition is moved up by 0.45 eV, which makes the least direct gap 1.91 eV, as in HSE06. That is also its band gap.", "The transition across r²SCAN's least direct gap, at Γ, is forbidden or nearly so: its Kane energy 2|p|²/m is under 0.01 eV. The first transition at that point whose mean Kane energy is 1 eV or more lies 0.76 eV higher.", "Direct absorption that is under 1 per μm, but can still matter in a thick piece, begins at the least direct gap of 1.91 eV.", "Some polarisation reaches 1 per μm at 2.69 eV, and at 3.48 eV all of them do, a spread of 0.78 eV. By axis, it is first reached at 2.69 eV along a, 3.48 eV along b and 3.33 eV along c.", "Up to 9 eV, the mean ε₂, smoothed by 0.1 eV, has a peak of 10 at 5.2 eV.", "The mean index rises by 0.1427 from 656 to 486 nm, for an Abbe number of 11.8, which doesn't count, since the crystal absorbs at or near those wavelengths.", "Sunlight (AM1.5G) offers 16.6 mA/cm² above the band gap of 1.91 eV, of which a film 500 nm thick on a mirror, with no reflection at its front, absorbs 3.3. With only the radiative loss of a perfect absorber with that gap, a film's efficiency would be 4.8%."]}, "run_times": {"this_property": ["HSE06 single point with band energies (26 atoms, 64 k-points, bands at 2 k-points): 39 s on 16 vCPUs (Intel Xeon).", "r²SCAN single point with independent-particle optics (26 atoms, 64 k-points, 103 bands, k·p interpolation between the k-points): 91 s on 4 vCPUs (Intel Xeon).", "r²SCAN single point with independent-particle optics (26 atoms, 64 k-points, 1 k-point for the optics, 32 empty bands): 26 s on 4 vCPUs (Intel Xeon).", "Together these used 18 vCPU-minutes."]}}